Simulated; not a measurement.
{"formula": "ZnTiN2", "space_group": "P3m1", "property": "refractive index and optical absorption", "method": {"name": "r²SCAN by independent particles, moved to HSE06's gap, without excitons, local fields, phonons or spin–orbit coupling", "program": "our DFT code", "known_error": "In our tests on 54 crystals with direct gaps over 1.2 eV, it missed the refractive index measured below the gap by 3% on average, while Abbe numbers were about a quarter too high, and absorption near the edge was often only half the measured."}, "notes": ["The onsets share the error of HSE06's gap. In our tests on 150 semiconductors to which it gave 1 to 4 eV, HSE06 missed the measured gap by 0.3 eV on average, and was up to about 1 eV too narrow in ionic ones.", "The remaining notes are on the crystal's structure and ground state.", "The gap in r²SCAN is typically 20 to 30% too narrow, by our tests."], "values": {"refractive_index_at_long_wavelengths": 3.03, "electronic_permittivity": 9.16, "refractive_index_at_589_nm": 3.41, "refractive_index_at_589_nm_by_polarisation": {"across c": 3.56, "along c": 3.08}, "birefringence_at_long_wavelengths": 0.289, "birefringence_at_589_nm": 0.48, "abbe_number": null, "onset_of_direct_absorption_at_1_per_μm_eV": 2.49, "onset_above_band_gap_eV": 0.34, "onset_of_direct_absorption_at_10_per_μm_eV": 2.65, "direct_absorption_at_589_nm_per_μm": 0, "efficiency_of_an_ideal_solar_cell_0.5_μm_thick_by_direct_absorption_percent": 10.7}, "structure": {"cell": {"a": 3.065, "c": 5.201}, "sites": [["Zn", "1a", 0, 0, 0], ["Ti", "1b", "1/3", "2/3", 0.4513], ["N", "1a", 0, 0, 0.6289], ["N", "1c", "2/3", "1/3", 0.205]], "relaxed_in": "r²SCAN", "starting_structure": "a calculated one from the Alexandria database"}, "ground_state": {"method": "r²SCAN", "program": "our DFT code", "energy_above_hull_meV_per_atom": 44, "magnetic_order": "none"}, "repeats": [{"of": "an absorption spectrum", "report": ["Where the record gives no value, any figure that this repeat has for it isn't a value either.", "Optical spectrum by independent particles, in VASP with r²SCAN, on the structure that r²SCAN relaxed in our DFT code, without excitons, local fields, phonons or spin–orbit coupling. It takes from our DFT code what the highest bands add to ε₁. VASP's own direct gap at our DFT code's k-point is 1.62 eV, against 1.62 in our DFT code. VASP's spectrum is moved to the first run's gaps in HSE06, which weren't repeated here.", "It gives: Kane energy of the transition across the least direct gap, 1.74 eV; photon energy at which absorption reaches 1 per μm, 2.51 eV; height of the onset of absorption above the band gap, 0.35 eV; absorption coefficient at 589 nm, 0.00 per μm; spread of the onset of absorption between polarisations, 0.51 eV; refractive index at 589 nm, 3.40; birefringence at 589 nm, 0.469; electronic permittivity by independent particles, 9.17; long-wave birefringence by independent particles, 0.286; limiting solar efficiency of a film 500 nm thick, 10.4%."]}], "notes_on_the_results": {"notes": ["Every transition is moved up by 0.87 eV, which makes the least direct gap 2.49 eV, as in HSE06. The band gap in HSE06 is 2.15 eV, and without phonons nothing is absorbed between the two.", "The transition across r²SCAN's least direct gap, at Γ, is allowed: its Kane energy 2|p|²/m is 1.74 eV, as a mean over polarisations (2.6 across c and 0.00 along c). Several states lie at each end, and the Kane energy is summed over those at one end.", "Some polarisation reaches 1 per μm at 2.49 eV, and at 3.02 eV all of them do, a spread of 0.53 eV. By axis, it is first reached at 2.49 eV across c and 3.02 eV along c.", "Up to 9 eV, the mean ε₂, smoothed, has peaks of 14 at 3.8 eV and 12 at 7.2 eV.", "The mean index rises by 0.6251 from 656 to 486 nm, for an Abbe number of 3.9, which doesn't count, since the crystal absorbs at or near those wavelengths.", "Sunlight (AM1.5G) offers 11.5 mA/cm² above the band gap of 2.15 eV, of which a film 500 nm thick on a mirror, with no reflection at its front, absorbs 6.3 by direct transitions. With only the radiative loss of a perfect absorber with that gap, a film's efficiency would be 10.7%. With so indirect a gap a real film also absorbs with a phonon's help, as silicon does, and could be far more efficient.", "The remaining notes are on the crystal's structure and ground state.", "The crystal lies 44 meV per atom above another structure of this formula, one from the Materials Project in space group Pna2_1."]}, "run_times": {"this_property": ["Our DFT code, HSE06 single point with band energies (4 atoms, 375 k-points, bands at 3 k-points): 16 s on 16 vCPUs (AMD EPYC).", "Our DFT code, r²SCAN single point with independent-particle optics, 2 runs (4 atoms, 450 k-points): 7 s (1 k-point for the optics, 12 empty bands) and 26 s (16 empty bands) on 4 vCPUs (AMD EPYC).", "Together these used 6.5 vCPU-minutes."]}}